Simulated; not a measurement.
{"formula": "RbNaBeBr4", "space_group": "P2_1/m", "property": "effective masses", "method": {"name": "r²SCAN+rVV10 without spin–orbit coupling or phonons, as the bare bands' conductivity masses, averaged over each edge's carriers at 300 K", "program": "The DFT code and BoltzTraP2 26.3.1", "known_error": "In our tests against HSE06 with spin–orbit coupling, r²SCAN's mean masses were 8% off for the electrons of 12 semiconductors and 13% off for the holes of nine, which were mostly too light."}, "notes": ["A carrier's mass is the harmonic mean over directions.", "The distance to the next band is the least at one k-point, among the states within 0.1 eV of the edge.", "The remaining notes are on the crystal's structure and ground state.", "The gap of a halide in r²SCAN+rVV10 is typically 25 to 35% too narrow, by our tests."], "structure": {"cell": {"a": 6.629, "b": 7.158, "c": 9.029, "beta": 109.28}, "sites": [["Rb", "2e", 0.2305, 0.25, 0.43], ["Na", "2e", 0.2765, 0.25, 0.95], ["Be", "2e", 0.7033, 0.25, 0.8159], ["Br", "2e", 0.8855, 0.25, 0.651], ["Br", "2e", 0.9118, 0.25, 0.0577], ["Br", "4f", 0.5076, 0.505, 0.2275]], "relaxed_in": "r²SCAN+rVV10", "starting_structure": "a calculated one from the Alexandria database"}, "values": {"electron_mass_mₑ": 0.35, "electron_masses_by_direction_mₑ": {"at 17° from c": 0.33, "at 17° from the normal to the bc plane": 0.35, "along b": 0.36}, "electron_density_of_states_mass_mₑ": 0.34, "effective_density_of_conduction_states_at_300_K_per_cm3": 5.1e+18, "conduction_bottom_at": "Γ", "distance_to_the_next_conduction_band_eV": 1.31, "hole_mass_mₑ": 2.5, "hole_masses_by_direction_mₑ": {"along b": 0.95, "at 11° from [101]": 9.9, "at 8° from [10−1]": 21}, "hole_density_of_states_mass_mₑ": 3.5, "effective_density_of_valence_states_at_300_K_per_cm3": 1.7e+20, "valence_top_at": "Γ", "distance_to_the_next_valence_band_eV": 0.16}, "ground_state": {"method": "r²SCAN+rVV10", "program": "dft", "energy_above_hull_meV_per_atom": 6, "magnetic_order": "none"}, "run_times": {"this_property": ["r²SCAN+rVV10 single point with band energies, 6 runs (14 atoms, 24 k-points): from 8 s (bands at 42 k-points) to 29 s (bands at 320 k-points) on 16 vCPUs, summing to 95 s.", "BoltzTraP2, band interpolation and Boltzmann transport (14 atoms, 6 bands, 566 irreducible k-points): 17 s on 4 vCPUs (AMD EPYC).", "Together these used 26 vCPU-minutes."]}}